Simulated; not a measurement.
{"formula": "BaSbSe2F", "space_group": "P-1", "property": "Seebeck coefficient against doping and temperature", "of": {"carriers": "electrons"}, "method": {"name": "Boltzmann equation at a constant relaxation time, on r²SCAN's bands with spin–orbit coupling and without rVV10", "program": "The DFT code and BoltzTraP2 26.3.1", "known_error": "In our only tests with gaps over 1 eV in r²SCAN, on three oxides and TiCoSb, whose gaps reach 2.2 eV, it fell short of all 14 measured coefficients, typically by a third. Our checks add no k-points between the lines that a note describes, so a value can occasionally be off by several times what they show, above all where many bands cross near an edge, as in a supercell."}, "notes": ["Each mass is that of one parabolic band with as many electrons and the same conductivity or Seebeck coefficient.", "While one sign of carrier conducts, the coefficient depends on how the relaxation time changes with energy, and not on its length. The second set of values has scattering in proportion to the density of states, which in doped crystals missed measurements by more, nearly always falling short, and sometimes had the wrong sign.", "Doping only moves the Fermi level in the static crystal's bands, which is crude at 10²¹ per cm³. Phonon drag and polarons are left out, and whether the crystal can be so doped or so heated isn't calculated.", "The remaining notes are on the crystal's structure and ground state.", "The gap in r²SCAN+rVV10 is typically 20 to 30% too narrow, by our tests."], "caution": "Some of these results are doubtful; see the notes after them.", "structure": {"cell": {"a": 6.23, "b": 6.332, "c": 13.815, "alpha": 85.1, "beta": 85.35, "gamma": 89.83}, "sites": [["Ba", "2i", 0.228, 0.476, 0.1078], ["Ba", "2i", 0.272, 0.0154, 0.8935], ["Sb", "2i", 0.2351, 0.9694, 0.3745], ["Sb", "2i", 0.2696, 0.621, 0.6253], ["Se", "2i", 0.1554, 0.3748, 0.3823], ["Se", "2i", 0.2114, 0.957, 0.1945], ["Se", "2i", 0.2876, 0.5282, 0.8044], ["Se", "2i", 0.3372, 0.03, 0.6284], ["F", "2i", -0.0001, 0.7511, 0.0016], ["F", "2i", 0.5003, 0.746, 0.0018]], "relaxed_in": "r²SCAN+rVV10", "starting_structure": "a measured one from the Crystallography Open Database"}, "values": {"net_doping_per_cm3": [1e+18, 1e+19, 1e+20, 1e+21], "seebeck_coefficient_microvolt_per_K": {"300 K": [-483, -285, -100, -46], "600 K": [-568, -371, -187, -84], "900 K": [-637, -441, -253, -114]}, "seebeck_coefficient_with_scattering_by_density_of_states_microvolt_per_K": {"300 K": [-470, -273, -81, -25], "600 K": [-523, -325, -126, -30], "900 K": [-564, -366, -171, -51]}, "seebeck_coefficient_by_axis_microvolt_per_K": {"best conducting": {"300 K": [-483, -285, -98, -29], "600 K": [-558, -360, -172, -61], "900 K": [-615, -418, -228, -89]}, "second": {"300 K": [-484, -287, -110, -71], "600 K": [-613, -417, -244, -116], "900 K": [-703, -509, -320, -147]}, "third": {"300 K": [-398, -200, -33, -28], "600 K": [-485, -289, -121, -64], "900 K": [-558, -367, -190, -88]}}, "conductivity_over_relaxation_time_1e18_per_ohm_m_s": {"300 K": [0.052, 0.52, 5.1, 37], "600 K": [0.049, 0.49, 4.7, 36], "900 K": [0.044, 0.44, 4.3, 35]}, "conductivity_over_relaxation_time_by_axis_1e18_per_ohm_m_s": {"best conducting": {"300 K": [0.13, 1.3, 13, 65], "600 K": [0.12, 1.2, 11, 63], "900 K": [0.1, 0.98, 9.3, 59]}, "second": {"300 K": [0.026, 0.26, 2.5, 44], "600 K": [0.028, 0.28, 3.0, 45], "900 K": [0.034, 0.34, 3.5, 45]}, "third": {"300 K": [0.00067, 0.0059, 0.024, 0.084], "600 K": [0.00032, 0.003, 0.02, 0.086], "900 K": [0.0002, 0.0019, 0.016, 0.082]}}, "undoped_seebeck_coefficient_microvolt_per_K": {"900 K": -666}, "undoped_seebeck_coefficient_with_scattering_by_density_of_states_microvolt_per_K": {"900 K": -767}, "undoped_seebeck_coefficient_by_axis_microvolt_per_K": {"best conducting": {"900 K": -724}, "second": {"900 K": -524}, "third": {"900 K": -223}}, "undoped_conductivity_over_relaxation_time_1e18_per_ohm_m_s": {"900 K": 0.0036}, "undoped_conductivity_over_relaxation_time_by_axis_1e18_per_ohm_m_s": {"best conducting": {"900 K": 0.0076}, "second": {"900 K": 0.0031}, "third": {"900 K": 2.1e-05}}, "undoped_carriers_of_each_sign_per_cm3": {"900 K": 7.2e+16}, "fermi_level_above_the_conduction_band_bottom_eV": {"300 K": [-0.09, -0.02, 0.07, 0.3], "600 K": [-0.22, -0.1, 0.04, 0.29], "900 K": [-0.38, -0.2, -0.01, 0.27]}, "conductivity_mass_in_electron_masses": {"300 K": [0.54, 0.54, 0.56, 0.77], "600 K": [0.58, 0.58, 0.6, 0.78], "900 K": [0.64, 0.64, 0.66, 0.81]}, "seebeck_mass_in_electron_masses": {"300 K": [0.92, 0.9, 0.78, 1.6], "600 K": [0.89, 0.89, 0.92, 1.5], "900 K": [1.0, 1.0, 1.1, 1.4]}, "highest_power_factor_over_relaxation_time_1e10_W_per_m_K2_s": {"300 K": 7.9, "600 K": 25, "900 K": 46}, "doping_at_that_power_factor_per_cm3": {"300 K": 9e+20, "600 K": 9e+20, "900 K": 9e+20}, "seebeck_coefficient_at_that_power_factor_microvolt_per_K": {"300 K": -50, "600 K": -88, "900 K": -120}, "with_a_coefficient_of_at_least_100_microvolt_per_K": {"highest_power_factor_over_relaxation_time_1e10_W_per_m_K2_s": {"300 K": 5.9, "600 K": 25}, "doping_at_that_power_factor_per_cm3": {"300 K": 4e+19, "600 K": 6e+20}, "seebeck_coefficient_at_that_power_factor_microvolt_per_K": {"300 K": -163, "600 K": -101}}, "gap_of_these_bands_eV": 1.36}, "ground_state": {"method": "r²SCAN+rVV10", "program": "dft", "energy_above_hull_meV_per_atom": 0, "magnetic_order": "none"}, "notes_on_the_results": {"notes": ["The bands have a gap of 1.36 eV, against a gap of 1.45 eV without spin–orbit coupling.", "The sums count the calculated bands' states within 1.2 eV of the band edges, with BoltzTraP2's limit on the Fermi function's argument (fd._FD_XMAX) set to 60. For the second set, our script finds the mean squared velocity at each energy in bins of 0.005 meV, on up to eight randomly shifted k-meshes.", "BoltzTraP2 interpolated the bands from 1,844 k-points that symmetry leaves distinct, and misses further points near the edges by about 2 meV. The crystal's lattice planes lie up to 13.7 Å apart, so each k-point near a band edge was put on a line of 16 across the zone, at right angles to those planes. As a check, the sums were repeated with lines of half as many, and with a Fourier series that is smoother from one line to the next, each time with other random shifts. That changes the given tables of Seebeck coefficients and conductivities by 1% or less, with a coefficient's size taken as at least 86 μV/K and at most 500.", "The undoped values hang on the gap, and the coefficient above all on the assumption that electrons and holes have the same relaxation time. At 900 K they hold only for a perfect crystal, since a real one's defects can outnumber so few carriers. At 300 and 600 K so few carriers cross the gap that they aren't given.", "The values without an axis are for grains of all orientations side by side. In so low a symmetry the axes are the conductivity's principal ones, which are found anew at each doping and temperature. It can conduct under 5% as well along the third as it does at best, so the coefficient there is of little use, and a few carriers of the other sign can set it.", "The highest power factor is sought among the dopings of 10¹⁷ to 10²¹ per cm³ that give the coefficient the carriers' own sign, and leave the Fermi level within 0.5 eV of the gap. At 300 and 600 K its coefficient is under 100 μV/K in size, so the carriers' own conduction of heat would leave a poor thermoelectric."]}, "run_times": {"this_property": ["r²SCAN single point (20 atoms, 18 k-points): 11 s on 4 vCPUs (Intel Xeon 6975P-C).", "r²SCAN single point (20 atoms, 72 k-points): 31 s on 16 vCPUs (AMD EPYC).", "r²SCAN single point with band energies, 3 runs (20 atoms, 18 k-points): from 18 s (bands at 45 k-points) to 33 s (bands at 68 k-points) on 16 vCPUs, summing to 82 s.", "r²SCAN+SOC single point with band energies, 5 runs (20 atoms, 18 k-points): from 34 s (bands at 38 k-points) to 2.5 min (bands at 133 k-points) on 16 vCPUs, summing to 9.6 min.", "r²SCAN+SOC single point with band energies, 9 runs (20 atoms, 18 k-points): from 2.6 min (bands at 144 k-points) to 11 min (bands at 145 k-points) on 16 vCPUs (Intel Xeon), summing to 54 min.", "BoltzTraP2, band interpolation and Boltzmann transport, 3 runs (20 atoms, 18 bands): from 14 s (924 irreducible k-points) to 51 s (1,844 irreducible k-points) on 4 vCPUs (AMD EPYC), summing to 1.7 min.", "Together these used 17 vCPU-hours."]}}